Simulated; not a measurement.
{"formula": "C8H2Cu2O6", "space_group": "R-3", "property": "relaxed structure and formation energy", "method": {"name": "r²SCAN+rVV10", "program": "dft", "known_error": "On molecular and organic crystals with hydrogen in our tests, none with a Hubbard U, it put 14 formation energies 0.1 eV per atom below their measured enthalpies, and made volumes 5% too small, on average. Its competing phases and elements may have used any of our builds. Put on one zero, their energies agreed within 0.13 meV per atom in nine of ten, but about one magnetic run in fifty ended in another state."}, "notes": ["A learned potential took the relaxation's first steps, and DFT finished it. No distortion of lower symmetry was looked for, except any that an order of spins or orbitals brings, so the crystal may be unstable against one.", "The hull is built from a list of measured and predicted phases of these elements, in the same method. Most of those were relaxed by a learned potential and then loosely by DFT, which in a few left the potential's cell as it was.", "In our tests the cohesive energies of 22 transition metals missed by 0.4 eV per atom on average, and a compound carries its elements' errors in proportion.", "An organic compound can lie far above the hull and still keep, since its bonds change only over high barriers.", "The groups are judged by their atoms' distances, and leave out bonds to metals.", "A label such as C1 counts that element's sites, in the structure's order.", "The formation energy is relative to fcc Cu, H₂ molecules, graphite and O₂ molecules.", "Our list of phases has no other structure of this formula, so none was compared.", "r²SCAN binds monovalent Cu in oxides too weakly against divalent Cu and the metal, by about 0.1 eV for each Cu atom in our test against measurement. So it makes Cu₂O unstable against CuO and Cu, though the real one is stable.", "Its gap is called direct or indirect in the zone of the magnetic cell, which is twice as large as the crystal's primitive cell and folds its bands.", "Without a U, the gap in r²SCAN+rVV10 of a compound with moments on an open d shell can be several times too narrow.", "r²SCAN+rVV10 can choose the wrong magnetic order, or give one to a crystal that really has none."], "values": {"formation_energy_eV_per_atom": -0.518, "energy_above_hull_meV_per_atom": 236, "cohesive_energy_eV_per_atom": 5.61, "band_gap_eV": 1.0, "gap_is_direct": true, "least_direct_gap_eV": 1.0, "density_g_per_cm3": 1.34, "volume_Å3_per_atom": 22.17, "magnetic_order": "antiferromagnetic", "kind_of_order_is_decided_in_this_method": true, "net_moment_μB_per_formula_unit": 0.0, "covalent_groups_of_non_metals_per_formula_unit": {"C8H2O6": 1}, "dimensions_of_bonding": 3, "is_polar": false, "nearest_neighbours_Å": {"H–C": 1.08, "C–O": 1.26, "C–C": 1.39, "Cu–O": 1.92}, "neighbours": {"Cu": "5 O (4 at 1.92 to 1.99 and 1 at 2.44 Å) [1 more O at 2.87 Å]", "H": "1 C at 1.08 Å", "C1": "3 C (1 at 1.39, 1 at 1.42 and 1 at 1.48 Å)", "C2": "2 O at 1.26 and 1.27 Å (121° apart) and 1 C at 1.48 Å", "C3": "1 O at 1.34 Å and 2 C at 1.40 and 1.42 Å", "C4": "1 H at 1.08 Å and 2 C at 1.39 and 1.40 Å (C–C–C 122°)", "O1": "1 C at 1.27 Å and 2 Cu at 1.92 and 2.44 Å", "O2": "1 C at 1.34 Å and 2 Cu at 1.95 and 1.99 Å", "O3": "1 C at 1.26 Å and 1 Cu at 1.92 Å (C–O–Cu 118°)"}, "shortest_distances_of_other_pairs_Å": {"Cu–Cu": 2.98}, "lowest_mixture_of_other_formulas": [{"formula": "CO2", "space_group": "Pa-3", "share_of_atoms": 0.417, "formation_energy_eV_per_atom": -1.384, "structure_is_from": "the Materials Project"}, {"formula": "C", "share_of_atoms": 0.306}, {"formula": "H2O", "space_group": "R-3", "share_of_atoms": 0.167, "formation_energy_eV_per_atom": -1.067, "structure_is_from": "the Materials Project"}, {"formula": "Cu", "share_of_atoms": 0.111}], "energy_above_that_mixture_meV_per_atom": 236}, "structure": {"cell": {"a": 25.828, "c": 6.216}, "sites": [["Cu", "18f", 0.0155, 0.2952, 0.1542], ["H", "18f", 0.0374, 0.5308, 0.1309], ["C", "18f", 0.0058, 0.4602, 0.3621], ["C", "18f", 0.0088, 0.4192, 0.2029], ["C", "18f", 0.0151, 0.5577, 0.4249], ["C", "18f", 0.0212, 0.5174, 0.2932], ["O", "18f", 0.0226, 0.6372, 0.7735], ["O", "18f", 0.0269, 0.6102, 0.3403], ["O", "18f", 0.0406, 0.4414, 0.0371]], "relaxed_in": "r²SCAN+rVV10", "before_relaxation": {"source": "a measured one from the Crystallography Open Database", "space_group": "R-3", "cell": {"a": 25.873, "c": 6.258}, "sites": [["Cu", "18f", 0.0151, 0.2954, 0.1579], ["H", "18f", 0.0354, 0.5296, 0.129], ["C", "18f", 0.0066, 0.4603, 0.3637], ["C", "18f", 0.0098, 0.4187, 0.2013], ["C", "18f", 0.0147, 0.5569, 0.4264], ["C", "18f", 0.0211, 0.5173, 0.2929], ["O", "18f", 0.0218, 0.6359, 0.7707], ["O", "18f", 0.0258, 0.6092, 0.338], ["O", "18f", 0.0413, 0.4423, 0.0389]]}}, "measured": ["Measured at 10 K: a = 25.873 Å and c = 6.258 Å (Queen et al., Chem. Sci., 2014; COD 1517471). The relaxed volume is 1.0% smaller. In the measured cell, the relaxed fractional coordinates put every atom within 0.05 Å of its measured place."], "notes_on_the_results": {"notes": ["Through its 5 O, Cu shares edges with 2 Cu. That count leaves out C."]}, "run_times": {"relaxation_and_ground_state": ["The learned potential PET-MAD, first guess at the structure, which DFT may not use (54 atoms): 29 s on 4 vCPUs (AMD EPYC).", "r²SCAN+rVV10 single point, 17 runs: from 7 s (54 atoms, 16 k-points, light settings) to 2.4 min (54 atoms, 54 k-points, spin-polarised) on 16 vCPUs (AMD EPYC), summing to 12 min.", "r²SCAN+rVV10 relaxation, 6 runs: from 27 s (54 atoms, 54 k-points, 2 steps) to 2.2 min (54 atoms, 20 k-points, spin-polarised, 6 steps) on 16 vCPUs (AMD EPYC), summing to 6.8 min.", "r²SCAN+rVV10 single point with band energies, 2 runs (108 atoms, 3×3×3 k-mesh, spin-polarised): 75 s (bands at 12 k-points) and 1.9 min (bands at 17 k-points) on 16 vCPUs (AMD EPYC).", "Together these used 5.8 vCPU-hours."]}}